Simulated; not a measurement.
{"material": "amorphous In₇₉Zn₂₁ oxide", "nominal_atomic_percent": {"In": 32.99, "O": 58.25, "Zn": 8.77}, "how_its_cells_were_made": "The learned potential PET-MAD-S 1.6 cooled 6 melts of about 102 atoms (starting temperature 3200 to 3900 K) at 71 to 85 K/ps, with its pressure corrected to DFT's, to 45% of their starting temperature, and then to 300 K in a few ps. VASP, in r²SCAN+rVV10 without spin, then relaxed each glass's atoms and volume at 0 K. Springs kept the hot anions from pairing. So fast a quench leaves more disorder than a real glass has, and the composition may really crystallise or unmix.", "cell": "Number 2 of 6. One cell's values scatter about the glass's.", "atoms_in_the_cell": {"In": 34, "O": 60, "Zn": 9}, "structure": {"method": "A learned potential's quench, last relaxed in r²SCAN+rVV10 by our DFT code.", "cubic_cell_side_angstrom": 11.05, "positions_angstrom": {"In": [[1.14, 10.81, 8.7], [2.98, 5.24, 10.13], [3.0, 7.52, 8.23], [4.28, 10.28, 7.49], [4.26, 1.84, 2.6], [6.13, 3.75, 4.71], [5.63, 5.75, 7.23], [0.53, 1.02, 2.78], [10.22, 3.49, 4.55], [0.53, 6.42, 3.99], [7.28, 8.79, 5.92], [1.82, 2.23, 10.63], [9.43, 8.99, 9.27], [3.0, 7.19, 2.13], [3.83, 2.63, 7.58], [0.14, 6.12, 9.5], [9.8, 1.24, 10.43], [8.1, 5.88, 4.22], [7.94, 0.7, 3.34], [6.62, 8.22, 2.18], [4.04, 10.22, 11.01], [4.4, 10.06, 3.64], [9.84, 0.52, 6.02], [5.52, 5.23, 1.57], [0.79, 8.66, 0.53], [9.57, 9.05, 3.36], [8.66, 3.34, 7.4], [6.04, 7.72, 9.86], [0.79, 3.94, 7.3], [2.49, 4.09, 4.33], [7.08, 0.74, 8.6], [6.98, 10.97, 0.58], [10.97, 4.16, 1.44], [2.34, 0.85, 5.52]], "O": [[0.36, 1.78, 9.14], [3.03, 8.61, 3.93], [5.89, 9.13, 0.38], [0.04, 1.97, 0.92], [2.68, 0.73, 7.57], [6.13, 5.9, 5.12], [3.45, 3.26, 9.47], [0.59, 11.03, 4.94], [0.95, 3.18, 3.16], [4.36, 9.06, 9.16], [9.08, 4.54, 0.46], [6.27, 1.64, 4.13], [8.51, 7.35, 2.72], [4.27, 11.0, 5.47], [8.61, 10.23, 4.85], [5.12, 0.05, 1.97], [2.8, 9.03, 1.13], [6.44, 10.16, 7.12], [0.56, 4.89, 5.41], [1.97, 5.42, 8.19], [7.68, 7.94, 8.59], [7.99, 1.39, 6.73], [5.6, 0.71, 10.28], [7.41, 5.02, 8.18], [10.34, 10.26, 7.57], [3.59, 5.54, 0.98], [11.03, 8.25, 4.77], [2.46, 0.24, 10.3], [7.99, 9.96, 2.16], [8.16, 1.51, 1.32], [0.15, 9.96, 2.37], [4.45, 7.45, 6.64], [5.32, 1.27, 7.64], [2.63, 0.75, 3.39], [2.67, 6.09, 4.03], [2.36, 2.91, 6.05], [6.1, 8.94, 4.18], [3.42, 2.49, 0.89], [4.36, 3.67, 3.51], [10.93, 10.1, 10.32], [0.86, 7.04, 2.01], [6.86, 6.63, 0.51], [10.45, 7.52, 8.06], [8.32, 10.74, 9.95], [5.06, 3.88, 6.53], [10.5, 2.52, 6.45], [10.1, 4.77, 8.21], [5.04, 6.97, 2.72], [10.04, 7.46, 10.82], [6.23, 3.74, 0.2], [1.98, 9.17, 7.44], [9.74, 1.56, 3.84], [1.02, 4.45, 10.76], [4.69, 6.23, 9.14], [8.28, 4.03, 5.36], [1.85, 7.28, 10.08], [7.05, 4.47, 2.85], [8.3, 2.43, 9.35], [10.01, 5.11, 3.17], [8.54, 7.2, 5.81]], "Zn": [[8.8, 6.44, 7.63], [0.19, 8.64, 6.69], [4.47, 7.09, 4.7], [7.81, 3.36, 1.46], [6.18, 0.81, 5.91], [4.89, 2.48, 10.65], [1.36, 9.45, 3.93], [7.67, 4.27, 9.99], [8.8, 6.47, 0.88]]}}, "density": {"method": "The volume that VASP's r²SCAN+rVV10 gave after the learned potential's quench.", "known_error": "It was 4% from the measured density (root mean square) in 45 oxide glasses and dense films.", "g_per_cm3": 6.71}, "thermal_conductivity": {"method": "Calculated by the harmonic theory of Allen and Feldman, in r²SCAN+rVV10 without spin, by our plane-wave PAW DFT code. That relaxed the cell's atoms again at its volume, to 0.003 eV/Å, and found its force constants by perturbation theory, at 500 eV and Γ. They were interpolated to 4×4×4 wavevectors, with the long-ranged forces of the Born charges. A mode's diffusivity sums its couplings to the others by the heat flux, and we gave that sum's delta function a Gaussian's standard deviation of 0.95 meV, which is four spacings of the lower half of the modes. The modes have Bose–Einstein statistics, and the structure is frozen at every temperature. Anharmonicity, the long free paths of sound waves, any electrons' heat and a film's interfaces are left out.", "known_error": "It usually reads low, and it failed its check on films. For about 55 bulk oxide glasses at room temperature, it gave a median 0.8 of the measured value, and 0.65 to 1.1 for eight in ten. About a quarter of those were measured as diffusivities, which we multiplied by our own heat capacities. For 19 oxide and nitride films the median was 0.8 too, but that range was 0.5 to 1.6, and it predicted the changes between one laboratory's films no better than assuming none. In–Zn and In–Ga–Zn oxides read 0.45 to 0.75, and no oxide of Hf or Zr could be checked. Other temperatures are nearly unchecked, and the cold values can be much lower still, as Si₃N₄'s was at 100 K.", "at_300_k_w_per_m_k": 0.79, "along_x_y_and_z_at_300_k_w_per_m_k": [0.776, 0.788, 0.806], "by_temperature_w_per_m_k": {"100 K": 0.441, "150 K": 0.583, "200 K": 0.681, "250 K": 0.746, "300 K": 0.79, "400 K": 0.842, "500 K": 0.87, "600 K": 0.886}}, "dielectric_response": {"method": "Perturbation theory in r²SCAN+rVV10 by our DFT code, on a shifted 2×2×2 mesh, with the ions' part from the harmonic modes at Γ. One soft mode can dominate that part in a cell.", "known_error": "These weren't themselves checked against measurements. In 356 oxide cells both constants were a median 2% above those of a method in VASP, whose static constant erred by about 25% against measured oxides. That one was 1.6 to 1.8 times too high for five of nine films with much La or Zr, and only 0.4 to 0.6 of the four highest measured constants, those of Nb₂O₅, SrTa₂O₆, LaLuO₃ and a bismuth borate.", "electronic_dielectric_constant": 4.58, "static_dielectric_constant": 15.0, "mean_born_charges_e": {"In": 3.24, "O": -2.16, "Zn": 2.16}}, "run_times": ["r²SCAN+rVV10 relaxation, perturbation theory with a field and Allen–Feldman sums in our DFT code (103 atoms): 810 s on 16 vCPUs (AMD EPYC)."]}